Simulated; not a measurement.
{"formula": "Ag3Au12Al", "space_group": "P4/mmm", "property": "electric field gradients and quadrupole couplings", "method": {"name": "r²SCAN", "program": "dft", "known_error": "These runs use's own PAW data, which differ from the ground state's."}, "notes": ["The gradients are for atoms at rest. Vzz is the tensor's principal value of largest size. A coupling is the size of eQVzz/h, for the isotope's tabulated quadrupole moment Q (Stone, IAEA, INDC(NDS)-0833, 2021). A site's number counts its element's sites in the structure's order.", "Spin–orbit coupling is left out, which can move the gradients at and beside Au. In our tests it moved some heavy elements' by next to nothing, and Bi's in Bi₂Se₃ by over half."], "caution": "Some of these results are doubtful; see the notes after them.", "values": {"sites": {"Ag1": {"Vzz_1e21_V_per_m2": null}, "Ag2": {"Vzz_1e21_V_per_m2": 0.37, "asymmetry": 0.0}, "Au1": {"Vzz_1e21_V_per_m2": -3.59, "asymmetry": 0.0, "Vzz_axis": "along c", "isotope": "197Au", "quadrupole_coupling_size_MHz": 47.4, "highest_NQR_line_MHz": 23.7}, "Au2": {"Vzz_1e21_V_per_m2": -9.31, "asymmetry": 0.0, "Vzz_axis": "along c", "isotope": "197Au", "quadrupole_coupling_size_MHz": 123, "highest_NQR_line_MHz": 61.6}, "Au3": {"Vzz_1e21_V_per_m2": -3.27, "asymmetry": 0.0, "Vzz_axis": "along c", "isotope": "197Au", "quadrupole_coupling_size_MHz": 43.2, "highest_NQR_line_MHz": 21.6}, "Au4": {"Vzz_1e21_V_per_m2": -4.08, "asymmetry": 0.12, "Vzz_axis": "at right angles to c", "isotope": "197Au", "quadrupole_coupling_size_MHz": 53.9, "highest_NQR_line_MHz": 27.0}, "Au5": {"Vzz_1e21_V_per_m2": -6.83, "asymmetry": 0.27, "Vzz_axis": "at right angles to c", "isotope": "197Au", "quadrupole_coupling_size_MHz": 90.3, "highest_NQR_line_MHz": 45.7}, "Al": {"Vzz_1e21_V_per_m2": -0.24, "asymmetry": 0.0, "isotope": "27Al", "quadrupole_coupling_size_MHz": 0.85, "highest_NQR_line_MHz": 0.255}}}, "structure": {"cell": {"a": 4.113, "c": 16.315}, "sites": [["Ag", "1a", 0, 0, 0], ["Ag", "2g", 0, 0, 0.2515], ["Au", "1c", 0.5, 0.5, 0], ["Au", "1d", 0.5, 0.5, 0.5], ["Au", "2h", 0.5, 0.5, 0.2522], ["Au", "4i", 0, 0.5, 0.1259], ["Au", "4i", 0, 0.5, 0.38], ["Al", "1b", 0, 0, 0.5]], "relaxed_in": "r²SCAN", "starting_structure": "a calculated one from the Alexandria database"}, "ground_state": {"method": "r²SCAN", "program": "dft", "energy_above_hull_meV_per_atom": 19, "magnetic_order": "none"}, "notes_on_the_results": {"notes": ["In 10²¹ V/m², Vzz comes out as +0.23 (asymmetry 0.00) at Ag1. That isn't given as a value, since it changes much with the k-points.", "At Au1, a coarser mesh of k-points changes the gradient by 8%.", "At Au4, a coarser mesh of k-points changes the gradient by 9%.", "By Löwdin's projections in the DFT code, Au2's d orbitals hold 9.70 electrons, and dxy + dx²−y² − (dxz + dyz)/2 − dz² is −0.03, with z along the axis of Vzz; Au4's d orbitals hold 9.78 electrons, and dxy + dx²−y² − (dxz + dyz)/2 − dz² is +0.01, with z along the axis of Vzz; Au5's d orbitals hold 9.73 electrons, and dxy + dx²−y² − (dxz + dyz)/2 − dz² is −0.02, with z along the axis of Vzz. These counts move charge from anions to cations, so they compare only between sites with like neighbours, and to about 0.03 electron. A positive imbalance makes Vzz more positive, but uneven p orbitals, which aren't counted, often outweigh it.", "The gradient at Au1, Au2, Au3, Au4 and Au5 is less sure than the known error says. Those of linear gold(I) were 11 to 38% too small, and those of square-planar gold(III) up to 1.9 mm/s off, most of all where the measured one is near zero.", "At Ag2 and Al, a coarser mesh of k-points may change the gradient by up to a quarter, or by 0.04 × 10²¹ V/m² where it is small."]}, "run_times": {"this_property": ["r²SCAN single point with electric field gradients (16 atoms, 676 k-points): 2.4 min on 4 vCPUs (Intel Xeon).", "r²SCAN single point with electric field gradients on a coarser k-mesh as a check (16 atoms, 324 k-points): 42 s on 4 vCPUs (Intel Xeon).", "r²SCAN single point (16 atoms, 768 k-points): 33 s on 16 vCPUs (Intel Xeon).", "Together these used 21 vCPU-minutes."]}}